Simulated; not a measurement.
{"formula": "MnRh4Zn5", "space_group": "C2/m", "property": "core-level shift in X-ray photoemission", "of": {"line": "Mn 2p", "reference": "ferromagnetic MnP, in space group 62"}, "method": {"name": "r²SCAN without spin–orbit coupling, with a core electron lifted to the Fermi level on one atom in a supercell of 80 atoms, and the valence electrons relaxed (ΔSCF). Our own script subtracts the reference crystal's result", "program": "VASP 6.6.1", "known_error": "Our only tests on magnets were ten lines of Fe, Co, Ni, NiO, Co₃Sn₂S₂, CuBi₂O₄ and VN (to which r²SCAN gives moments), of which divalent Cu's lay 1.5 eV below the measured one, and the others from 0.7 below to 0.4 above, while in ionic oxides without moments most lines were about 1 eV too high."}, "notes": ["A positive shift is a higher binding energy than the reference's. The initial-state part is from the level's depth in the ground state, and the screening part is positive where the hole is screened less well than in the reference. Satellites, vibrations and surfaces are left out.", "The level's depth is from the crystal's own cell, and the screening part from two runs of the supercell with the same settings, with the hole and without. There the hole's atom is a species of its own, and the others may have softer PAW files.", "The reference was calculated at its measured structure.", "The remaining notes are on the crystal's structure and ground state.", "r²SCAN can give a metal moments that are too large, or that the real one lacks, and can choose the wrong order."], "caution": "Some of these results are doubtful; see the notes after them.", "values": {"binding_energy_from_the_fermi_level_eV": 638.8, "binding_energy_shift_eV": 0.1, "initial_state_part_eV": -0.75, "screening_part_eV": 0.85, "counted_from": "the Fermi level", "reference_counted_from": "the Fermi level"}, "structure": {"cell": {"a": 12.869, "b": 4.224, "c": 5.18, "beta": 106.77}, "sites": [["Mn", "2a", 0, 0, 0], ["Rh", "4i", 0.2003, 0, 0.3014], ["Rh", "4i", 0.4041, 0, 0.1276], ["Zn", "2c", 0, 0, 0.5], ["Zn", "4i", 0.2043, 0, 0.8069], ["Zn", "4i", 0.3962, 0, 0.6202]], "relaxed_in": "r²SCAN", "starting_structure": "a calculated one from the Alexandria database"}, "ground_state": {"method": "r²SCAN", "program": "our DFT code", "energy_above_hull_meV_per_atom": 10, "magnetic_order": "antiferromagnetic"}, "notes_on_the_results": {"notes": ["The spins were started in the crystal's antiferromagnetic order. The calculated moment on Mn, if it is real, would split the line into a multiplet. That is left out, since the level is averaged over both spins, so a spectrum's tallest peak may lie elsewhere. The hole changes its atom's valence moment from 3.8 to 3.2 μB. A real line then has satellites, and this is the energy of its best screened part.", "In the reference, the hole changes its atom's moment from 1.9 to 0.3 μB, which is part of the screening there."]}, "run_times": {"this_property": ["VASP, r²SCAN ground state with its core levels, 2 runs (spin-polarised): 4.5 min (8 atoms, 896 k-points) and 33 min (20 atoms, 336 k-points) on 16 vCPUs.", "VASP, r²SCAN ΔSCF core-level binding energy from a ground state and a core-hole run, 2 runs (spin-polarised): 39 min (32 atoms, 4×4×4 k-mesh) and 9.3 h (80 atoms, 24 k-points) on 16 vCPUs.", "Together these used 170 vCPU-hours.", "Its runs, timed or not, include those on its reference."]}}